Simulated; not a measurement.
{"formula": "Fe3(BO3)2", "space_group": "Pnnm", "property": "dielectric response", "method": {"name": "r²SCAN+U (U = 2.5 eV on Fe) finite displacements for the vibrations and the Born charges, by forces and Berry phases, and HSE06 perturbation theory for the electronic permittivity, at 0 K, in its magnetic order", "program": "dft", "known_error": "In our tests of this method on magnetic insulators in which HSE06 gave a value, most of them with a U, the electronic permittivity was typically 5% from the measured one (12 crystals, whose mean errors reached 10%), and the static one typically 7% (15, many measured at room temperature, whose mean errors reached 21%)."}, "notes": ["Perturbation theory here doesn't take r²SCAN with spin, so the electronic permittivity is HSE06's, on the same structure.", "The indices and the reflectance, at normal incidence, hold well below the gap and above the vibrations, and the polarisability is by Clausius and Mossotti's relation. A single permittivity is a mean over directions, and the single index and the reflectance follow from the mean electronic permittivity. The principal indices are listed lowest first, and the birefringence is their spread.", "Tensors have x along a and y in the plane of a and b, and a Born tensor is that of the atom at its site's listed position, with a row for each direction of the field. An element's sites are numbered in the structure's order.", "The listed frequencies are harmonic, at Γ and transverse, with each degenerate set given once. Stability away from Γ wasn't calculated.", "The remaining notes are on the crystal's structure and ground state.", "In our tests on oxides, the gap in r²SCAN with a U missed measured ones by 0.5 eV on average, and was about as often too wide as too narrow.", "r²SCAN+U can choose the wrong magnetic order, or give one to a crystal that really has none."], "caution": "The crystal's structure or ground state is in some doubt; see the notes after the results.", "values": {"static_permittivity": 9.93, "electronic_permittivity": 3.5, "ionic_permittivity": 6.44, "refractive_index": 1.87, "principal_refractive_indices": [1.845, 1.855, 1.909], "birefringence": 0.064, "reflectance_below_the_gap": 0.092, "electronic_polarisability_Å3_per_formula_unit": 11.9, "static_permittivity_tensor": [[12.3, 0, 0], [0, 8.71, 0], [0, 0, 8.81]], "electronic_permittivity_tensor": [[3.64, 0, 0], [0, 3.4, 0], [0, 0, 3.44]], "born_charges_e": [{"site": "Fe1", "mean": 2.18, "tensor": [[2.4, -0.07, 0], [0.04, 2.65, 0], [0, 0, 1.48]]}, {"site": "Fe2", "mean": 2.45, "tensor": [[2.44, -0.14, 0], [-0.18, 2.41, 0], [0, 0, 2.51]]}, {"site": "B", "mean": 2.25, "tensor": [[3.05, 0.48, 0], [0.45, 1.18, 0], [0, 0, 2.53]]}, {"site": "O1", "mean": -1.93, "tensor": [[-2.69, -0.07, 0], [-0.07, -1.78, 0], [0, 0, -1.31]]}, {"site": "O2", "mean": -1.93, "tensor": [[-2.0, -0.16, 0.14], [-0.07, -1.56, -0.1], [0.2, -0.03, -2.24]]}], "infrared_active_frequencies_cm-1": [113, 115, 156, 165, 165, 223, 234, 263, 288, 296, 301, 329, 332, 398, 405, 457, 583, 613, 622, 677, 687, 901, 902, 1171, 1261, 1276], "permittivity_that_each_adds": [0.48, 0.14, 0.53, 0.13, 0.0, 0.38, 0.05, 1.19, 0.21, 1.39, 0.88, 0.05, 0.05, 0.05, 0.07, 0.01, 0.01, 0.02, 0.07, 0.02, 0.19, 0.0, 0.0, 0.24, 0.27, 0.01], "other_optical_frequencies_cm-1": [114, 130, 139, 143, 177, 188, 200, 201, 226, 237, 255, 258, 262, 265, 270, 282, 303, 304, 310, 367, 370, 373, 403, 543, 568, 572, 643, 653, 764, 770, 915, 916, 1158, 1179, 1246, 1257, 1286], "highest_polar_longitudinal_frequency_cm-1": 1402}, "structure": {"cell": {"a": 4.598, "b": 5.542, "c": 8.591}, "sites": [["Fe", "2a", 0, 0, 0], ["Fe", "4f", 0, 0.5, 0.189], ["B", "4g", 0.4581, 0.2582, 0], ["O", "4g", 0.2496, 0.6926, 0], ["O", "8h", 0.1953, 0.7195, 0.363]], "relaxed_in": "r²SCAN+U (U = 2.5 eV on Fe)", "starting_structure": "a calculated one from the Open Quantum Materials Database"}, "ground_state": {"method": "r²SCAN+U", "program": "dft", "energy_above_hull_meV_per_atom": 5, "magnetic_order": "antiferromagnetic"}, "notes_on_the_results": {"notes": ["Of the 6.44 that the ions add to the mean permittivity, 1.39 comes from the vibration at 296 cm⁻¹ (kinetic energy 50% O and 44% Fe), 1.19 from that at 263 cm⁻¹ (64% O and 32% Fe) and 0.88 from that at 301 cm⁻¹ (54% Fe and 37% O). The lowest vibration that adds 0.1 or more is at 113 cm⁻¹ (56% Fe and 36% O), and adds 0.48. The polar vibrations' mean frequency, weighted by what each adds and taken over inverse squares, is 221 cm⁻¹.", "The lowest optical vibration's kinetic energy is 56% Fe and 36% O, and the highest one's 71% B and 29% O.", "The structure's symmetry forbids piezoelectricity.", "A comparison in PBEsol, with a U of 3.5 eV on Fe, on the crystal relaxed again, gave no result. One of its runs stopped before its end. That relaxation, and any run in PBEsol with phonons or Berry phases, count in this record's times, but not in its values.", "The remaining notes are on the crystal's structure and ground state.", "The lowest calculated mixture of competing phases rests on the fitted energy of Fe, with which that metal's compounds are usually off by 0.1 eV for each of its atoms, and seldom by over 0.3. Alloys and other metal-rich compounds of Fe are left out in r²SCAN+U, and one of them might lower the mixture."]}, "run_times": {"this_property": ["r²SCAN+U finite-difference Γ-point phonons with their ground state (22 atoms, 72 k-points, spin-polarised): 25 min on 16 vCPUs (Intel Xeon).", "r²SCAN+U single point with Berry-phase polarisation, 20 runs (22 atoms, 168 k-points, spin-polarised): 24 s to 2.7 min each on 16 vCPUs, summing to 26 min.", "HSE06 single point (22 atoms, 24 k-points, spin-polarised): 3.9 min on 16 vCPUs (Intel Xeon).", "HSE06 DFPT permittivity and Born charges with their ground state (22 atoms, 24 k-points, further k-points of its own for the field's response, spin-polarised): 7.3 min on 32 vCPUs (Intel Xeon).", "PBEsol+U single point, 4 runs (22 atoms, spin-polarised): from 11 s (24 k-points, light settings) to 56 s (48 k-points) on 4 vCPUs (Intel Xeon), summing to 2.1 min.", "PBEsol+U single point (22 atoms, 180 k-points, spin-polarised): 34 s on 16 vCPUs (Intel Xeon).", "PBEsol+U search for the lowest filling of the orbitals, 2 runs (22 atoms, 18 k-points, spin-polarised, light settings): 38 to 83 s each on 4 vCPUs (Intel Xeon).", "PBEsol+U relaxation (22 atoms, 48 k-points, spin-polarised, 7 steps): 11 s on 16 vCPUs (AMD EPYC).", "PBEsol+U single point with band energies, 2 runs (22 atoms, 180 k-points, spin-polarised): 22 s (bands at 27 k-points) and 87 s (bands at 99 k-points) on 16 vCPUs (Intel Xeon).", "PBEsol+U DFPT Γ-point phonons, permittivity and Born charges with their ground state, unfinished (22 atoms, 90 k-points, spin-polarised): 75 min on 16 vCPUs (Intel Xeon).", "Together these used 40 vCPU-hours."]}}